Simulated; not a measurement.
{"property": "capture of carriers at a defect's level", "host": "germanium", "formula": "Ge", "space_group": "Fd-3m", "defect": "C on a site of Ge next to C on a site of Ge", "symbol": "C_Ge–C_Ge", "level": "(0/-1)", "series": ["Capture at the levels of C_Ge–C_Ge in germanium", "Capture at the (0/-1) level of C_Ge in germanium, alone and with a neighbouring defect"], "method": "Every value is calculated by DFT, and not measured, in our plane-wave PAW DFT code. Each is under its method's name: the screened hybrid HSE06; DD-r²SCAN, which is r²SCAN with a share of 1/ε∞ = 0.065 of unscreened exact exchange; the middle-range hybrid HISS; or plain r²SCAN, whose gap is too narrow. The cell has 216 sites, on the measured lattice (at 298 K, doi:10.1107/S0021889875010965), with a shifted 2×2×2 k-mesh and smooth cutoffs centred on 390 eV (HSE06, DD-r²SCAN, HISS and r²SCAN). The defect's runs and the band edges take large frozen cores for Ge. Each charge's start came from a search of many sites, shapes and spins in r²SCAN and HSE06, on an earlier build. HSE06 relaxed those starts. To find two states that a downhill path joins, one charge's structure is then given the other charge and relaxed. Each method relaxed both states at those spins, and followed each along the line through the minima, with closed shells kept unpolarised. Lower electronic states were searched for at both minima's structures, and not at the other points. The points take a looser SCF tolerance than the default, which moved a test's energy by under 0.2 meV. Where the carrier leaves its orbital on the defect, the difference of the two curves is extended as a straight line. Levels have Kumagai and Oba's correction (Phys. Rev. B 89, 195205), and count from that method's own band edges. Cross-sections follow Alkauskas, Yan and Van de Walle (Phys. Rev. B 90, 075202), on each method's anharmonic curves. All take HSE06's electron–phonon coupling with the bands within 26 meV of the edge, uncorrected for the cell's charge, and a point charge's Sommerfeld factor at HSE06's harmonic mean mass. That analysis is by our own code. There is no spin–orbit coupling, dispersion term, vibrational entropy or narrowing of the gap by vibrations.", "lab_check": {"result": "This kind missed most of the marks that were set before it was compared with measurements. Only its levels passed. The figures are HSE06's, mostly for Si, Ge and GaN, and no gate oxide or silicon nitride was checked.", "levels": "Passed in HSE06 and DD-r²SCAN, and missed in the other two. 55 of 57 were found, and missed by 0.13 eV on average (10% of the gap), and by up to 0.67. DD-r²SCAN's missed by 0.13, HISS's by 0.18 and r²SCAN's by 0.28. Differences within a host missed by 0.14 eV, which is 90% of their mean size, though those over 0.2 eV had the right sign in 93% of pairs. The only three in oxides (Ga₂O₃ and ZnO) were all about 0.4 eV too shallow (34 to 71% of their depth). HSE06's gaps of GaN and AlN are 8% too narrow, and the other hybrids' 5 to 16% too wide. Oxides' gaps may be further off.", "relaxation_energies": "Missed. 20 were too large by 0.17 eV on average (53% of the measured mean), as an offset and not a factor, and the other hybrids' were larger still. In GaN about 0.07 eV of that comes from how the measured ones are defined. Changes within a host were good to 28%, and those over 0.1 eV had the right sign in 96% of pairs. Ten phonon energies were 37% too low, largely as they leave out the ions beyond the cell.", "light": "Missed. All 16 energies were too low, by 0.45 eV on average (17%; DD-r²SCAN's missed by 12% and HISS's by 11%) and by up to 1.3 in ZnO, though changes over 0.2 eV within a host all had the right sign. Ten widths in GaN were within 11% on average, but their order was unreliable.", "cross_sections": "Missed badly. 30 of 44 got a value. The 16 that release under three times their relaxation energy were off by a median factor of 10, and by up to 10⁵. The other 14 were off by a median factor of about 6,000, and by up to 10¹⁰ or more, nearly all too low, as were all 7 at attractive centres.", "barriers": "Missed. The cross-sections' own had a value for only 11, which missed by 0.02 eV on average, or as much as their size. Of the 16 classical barriers on the curves, 8 were under 0.1 eV, and the rest were 0.12 to 2.3 eV. So a high barrier or a small cross-section here doesn't show that the real capture is slow."}, "known_error": "A random sample, of 69 levels of 25 defects, was repeated in HSE06 in a cell about twice as large, at one k-point. In gaps over 2 eV the levels moved by 0.3% of the gap on average, the relaxation energies by 1.5% of their mean and the barriers by 5% of theirs. In narrower gaps those were 1.3%, 7% and 27%, the last mostly in a few cases. Cross-sections typically moved under twofold, but at worst by over 10⁵ (in Ge). By the later, fuller set of those repeats, about one in nine distances between the minima, and one in seven Huang–Rhys factors, moved by 10% or more. Searching 26 crossings in all coordinates changed their barriers by about 20% of their mean, and lowered 5 by over 0.1 eV. In a small cell, VASP's HSE06 repeated 172 sums of the two relaxation energies to 0.3% of their mean in the wider gaps, and to 0.5% in the narrower. In one more it ended in another electronic state, and was 55% higher. A barrier that rests on an extended curve is rough. Searching 61 defects again, with three times the random moves, found a lower state at 7 of their 183 stable charges (4%).", "definitions": "Q is the mass-weighted distance along the straight line from the higher charge's minimum (x = 0) to the lower's (x = 1). A charge's relaxation energy is its energy at the other's structure above its own minimum. Its phonon energy is from the cell's curvature along Q about that minimum, and its Huang–Rhys factor counts the phonons in its relaxation. A barrier on the curves is the least classical energy at which the two states meet, with the carrier at its band's edge. Tunnelling or a crossing off the line can make a real activation energy far lower, and a repulsive centre's field adds to it. Marcus's is (released − λ)²/4λ, for the mean relaxation energy λ, where the two are within twofold. A capture is inverted if it releases more than the final charge's relaxation energy. Light's energies are vertical ones, between the level and that band's edge. They're given where they lie in the gap and both charges keep the carrier on the defect, and don't show that it glows. A width is at half height, for a Gaussian. It takes one vibration along the line for all those in the cell, and so is narrower than they would give wherever soft and stiff ones both take part. A cross-section is for direct capture by many phonons alone, into one final structure, and is the coefficient over √(3kT/m), with the density-of-states mass. It leaves out capture through excited or hydrogen-like states, other vibrations, Auger capture and light, so a real one can be far larger. The carrier is taken to be in its band, though many oxides trap holes by themselves. A host's atom between the sites, with an empty site beside it, has sometimes just swung aside by about 1 Å, with its bonds whole. A small v is a vacancy.", "notes_with_values_in_HSE06_unless_they_name_another_method": ["Some of these results are doubtful; see the notes after them."], "band_gap_eV": {"HSE06": 0.79, "DD-r²SCAN": 0.7, "HISS": 1.06, "r²SCAN": 0.45}, "level_above_valence_band_eV": {"HSE06": 0.59, "DD-r²SCAN": 0.36, "HISS": 0.43, "r²SCAN": 0.29}, "distance_between_the_minima_u½Å": {"HSE06": 9.18, "DD-r²SCAN": 9.03, "HISS": 9.5, "r²SCAN": 8.88}, "longest_move_of_an_atom_Å": {"HSE06": 0.98, "DD-r²SCAN": 0.98, "HISS": 1.02, "r²SCAN": 0.96}, "states": [{"charge": 0, "net_spin_μB": 0, "structure_in_HSE06": "One C lies 0.42 Å from a 4-fold site of Ge, with 1 C at 1.61 Å and 3 Ge at 2.17 to 2.18 Å. One C lies 0.42 Å from a 4-fold site of Ge, with 1 C at 1.61 Å and 3 Ge at 2.17 to 2.18 Å. Those two atoms are 1.61 Å apart.", "relaxation_is_a_rough_one_from_an_extended_curve_in": "DD-r²SCAN and r²SCAN", "relaxation_energy_eV": {"HSE06": 0.74, "DD-r²SCAN": 0.49, "HISS": 0.71, "r²SCAN": 0.39}, "phonon_energy_meV": {"HSE06": 51, "DD-r²SCAN": 51, "HISS": 50, "r²SCAN": 52}, "Huang_Rhys_factor": {"HSE06": 15.0, "DD-r²SCAN": 9.7, "HISS": 14.0, "r²SCAN": 7.6}}, {"charge": -1, "net_spin_μB": 1, "structure_in_HSE06": "One C lies 0.39 Å from a 4-fold site of Ge, with 3 Ge at 1.96 Å. One C lies 0.55 Å from a 4-fold site of Ge, with 3 Ge at 1.99 Å. Those two atoms are 3.40 Å apart.", "relaxation_is_a_rough_one_from_an_extended_curve_in": "HSE06, DD-r²SCAN, HISS and r²SCAN", "relaxation_energy_eV": {"HSE06": 0.9, "DD-r²SCAN": 0.91, "HISS": 1.52, "r²SCAN": 0.69}, "phonon_energy_meV": {"HSE06": 14, "DD-r²SCAN": 14, "HISS": 16, "r²SCAN": 14}, "Huang_Rhys_factor": {"HSE06": 66.0, "DD-r²SCAN": 63.0, "HISS": 96.0, "r²SCAN": 49.0}}], "electron_capture": {"reaction": "C_Ge–C_Ge(0) + e⁻ → C_Ge–C_Ge(-1)", "centre": "neutral", "energy_released_eV": {"HSE06": 0.2, "DD-r²SCAN": 0.34, "HISS": 0.64, "r²SCAN": 0.16}, "barrier_rests_on_an_extended_curve_in": "HSE06, DD-r²SCAN, HISS and r²SCAN", "barrier_on_the_curves_eV": {"HSE06": 0.48, "DD-r²SCAN": 0.38, "HISS": 0.43, "r²SCAN": 0.43}, "Marcus's_barrier_eV": {"HSE06": 0.12, "DD-r²SCAN": 0.05, "r²SCAN": 0.07}, "no_cross_section": "No usable electron–phonon coupling was obtained."}, "hole_capture": {"reaction": "C_Ge–C_Ge(-1) + h⁺ → C_Ge–C_Ge(0)", "centre": "attractive", "energy_released_eV": {"HSE06": 0.59, "DD-r²SCAN": 0.36, "HISS": 0.43, "r²SCAN": 0.29}, "barrier_on_the_curves_eV": {"HSE06": 0.11, "DD-r²SCAN": 0.13, "HISS": 0.22, "r²SCAN": 0.17}, "Marcus's_barrier_eV": {"HSE06": 0.02, "DD-r²SCAN": 0.04, "r²SCAN": 0.03}, "no_cross_section": "No usable electron–phonon coupling was obtained."}, "agreement_between_methods": {"the_level_lies": {"in the gap's upper half": "HSE06, DD-r²SCAN and r²SCAN", "in the gap's lower half": "HISS"}, "the_lower_barrier_on_the_curves_is": {"the hole's": "HSE06, DD-r²SCAN, HISS and r²SCAN"}, "the_electron's_capture_is": {"not inverted": "HSE06, DD-r²SCAN, HISS and r²SCAN"}, "the_hole's_capture_is": {"not inverted": "HSE06, DD-r²SCAN, HISS and r²SCAN"}, "range_of_λ_among_the_hybrids_as_percent_of_its_mean": 47}, "atoms_in_HSE06": {"orbital_that_takes_the_carrier": "By Löwdin's projections at x = 0.44 and one k-point, which can make like atoms differ, it has 23% on C2 (mostly p) and 20% on C1 (mostly p), and 16% on the half of the atoms that is furthest from the defect.", "bonds_and_near_distances_that_change_most_Å_from_0_to_-1": ["C1–C2 1.605 → 3.398", "Ge6–C1 2.175 → 1.956", "Ge4–C1 2.175 → 1.956", "Ge1–C1 2.175 → 1.956", "Ge5–C2 2.175 → 1.986", "Ge3–C2 2.175 → 1.986"], "columns": "atom | place at x = 0, in Å from the defect's middle | move to x = 1, in Å | moments at x = 0 and 1, in μB", "nearest_atoms": ["C1 | 0.46 0.46 -0.46 | 0.47 0.47 -0.47 | 0.00 0.11", "C2 | -0.46 -0.46 0.46 | -0.56 -0.56 0.56 | 0.00 0.52", "Ge1 | 1.82 1.82 0.56 | 0.13 0.13 -0.17 | 0.00 0.01", "Ge2 | -1.82 -1.82 -0.56 | -0.17 -0.17 0.14 | 0.00 0.03", "Ge3 | -1.82 0.56 1.82 | -0.17 -0.14 0.17 | 0.00 0.03", "Ge4 | 1.82 -0.56 -1.82 | 0.13 0.17 -0.13 | 0.00 0.01", "Ge5 | 0.56 -1.82 1.82 | -0.14 -0.17 0.17 | 0.00 0.03", "Ge6 | -0.56 1.82 -1.82 | 0.17 0.13 -0.13 | 0.00 0.01"]}, "curves_in_HSE06": {"columns": "x | Q in u½Å | the cell's energy in eV above its own minimum, of C_Ge–C_Ge(0) | of C_Ge–C_Ge(-1). Brackets mark a point that the curve leaves out, as one charge's electrons are changing their state there or before it, and a dash one that wasn't obtained.", "points": ["-0.25 | -2.25 | 2.697 | (2.764)", "-0.20 | -1.85 | 1.459 | (1.574)", "-0.15 | -1.35 | 0.606 | (0.755)", "-0.13 | -1.23 | 0.474 | (0.629)", "0.00 | 0.00 | 0.000 | (0.192)", "0.11 | 1.02 | 0.121 | (0.321)", "0.22 | 2.04 | 0.325 | (0.511)", "0.33 | 3.06 | 0.499 | (0.627)", "0.44 | 4.08 | 0.614 | 0.537", "0.56 | 5.10 | 0.674 | 0.363", "0.67 | 6.12 | 0.697 | 0.206", "0.78 | 7.14 | 0.705 | 0.091", "0.89 | 8.16 | 0.715 | 0.023", "1.00 | 9.18 | 0.739 | 0.000", "1.27 | 11.71 | (0.867) | 0.150", "1.55 | 14.20 | – | 0.610", "1.82 | 16.71 | – | 1.407", "2.10 | 19.32 | – | 2.542"]}, "host_crystal": {"primitive_cell_Å": ["0.0000 2.8289 -2.8289", "-2.8285 -2.8288 0.0000", "0.0000 2.8289 2.8289"], "supercell_matrix": [[3, 6, 3], [3, 0, 3], [3, 0, -3]], "nearest_image_Å": 17, "means_over_directions_in_HSE06": {"optical_permittivity": 15.36, "static_permittivity": 15.4}, "masses_of_one_band_and_valley_in_HSE06": {"electron": {"density_of_states": 0.21, "harmonic_mean": 0.12}, "hole": {"density_of_states": 0.39, "harmonic_mean": 0.077}}}, "notes_on_the_results": {"notes_with_values_in_HSE06_unless_they_name_another_method": ["At the other charge's structure C_Ge–C_Ge(0) has a lower electronic state than the one whose values are given: by 0.33 eV in HSE06 (net spin 2 μB) and 0.66 eV in HISS (net spin 0 μB).", "In the search for starts this pair at 0 and -1 lay above its separated parts at every Fermi level, so there it isn't bound, and would last only while they can't move.", "When the lowest C_Ge–C_Ge(0) was given an electron, a carrier stayed spread over the cell as it relaxed.", "In HSE06, DD-r²SCAN and HISS an atom moves by over 0.6 Å, so one straight vibration describes the change only roughly.", "In r²SCAN a curve has a hump between the minima, so the straight line is a poor path, and its barriers, phonon energies and cross-sections may be far off."]}, "run_times": ["HSE06 relaxation and search for lower electronic states in our DFT code, 4 runs (216 atoms): 37 to 130 s each on one H100.", "HSE06 in our DFT code: both charges' relaxations, the points of both curves, and the searches for lower electronic states (216 atoms): 691 s on one H100.", "HSE06 relaxation of the perfect supercell, and band edges in the primitive cell, in our DFT code (216 atoms): 19 s on one H200.", "DD-r²SCAN in our DFT code: both charges' relaxations, the points of both curves, and the searches for lower electronic states (216 atoms): 783 s on one H100.", "DD-r²SCAN relaxation of the perfect supercell, and band edges in the primitive cell, in our DFT code (216 atoms): 21 s on one H200.", "HISS in our DFT code: both charges' relaxations, the points of both curves, and the searches for lower electronic states (216 atoms): 643 s on one H100.", "HISS relaxation of the perfect supercell, and band edges in the primitive cell, in our DFT code (216 atoms): 32 s on one H200.", "r²SCAN in our DFT code: both charges' relaxations, the points of both curves, and the searches for lower electronic states (216 atoms): 4,908 s on 32 vCPUs (AMD EPYC 9755).", "r²SCAN relaxation of the perfect supercell, and band edges in the primitive cell, in our DFT code (216 atoms): 46 s on 32 vCPUs (AMD EPYC)."]}